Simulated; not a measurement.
{"film": "amorphous Ga–Zn oxide (Ga:Zn = 1:2)", "defect": "an added O₂ molecule", "method": "Plane-wave PAW DFT in our DFT code, at the one k-point (¼, ¼, ¼) and at the film's own fixed lattice. r²SCAN found the structures, with the middle of a smooth cutoff at 330 eV in the searches and then at 540 eV. HSE06, DD-PBE0 and HISS are single points at those structures, at 510 eV. DD-PBE0 has 1/ε∞ = 0.302 of exact exchange, by the film's calculated ε∞, and HISS is a double range-separated hybrid. An even number of electrons was relaxed without spin, and then tested for a lower magnetic state in r²SCAN, but not in the hybrids. \"HSE06, relaxed\" is no single point, but has each structure converged again in HSE06. At each charge DFT relaxed starting structures about the site. Where a first round of those gave a form of the wanted sort, with an even number of electrons, a learned potential proposed more. The lowest form of that sort was taken, which needn't be the lowest in the cell. Where hops were searched, it then settled, step by step, into any lower minimum that it reaches with its charge kept, either over less than 0.2 eV or, if that minimum is no hop away, by a way no higher than its lowest hop. The film wasn't annealed about it. The two added O stay bonded: as a molecule at 0, a superoxide at −1 and a peroxide at −2. Unlike other even forms, the molecule was relaxed with spin, as a triplet, and has to keep at least 1.4 of its spin of 2 on its own atoms. Two separate added O may lie lower, and so may the charge −4, as two oxide ions. The first starts lay within about 3.5 Å of the chosen O, and were followed wherever they relaxed to. No dispersion correction was added, which would lower a molecule's energy in the film. Its turning and rattling are treated as harmonic vibrations, which is crude in a wide void. A formation energy has the Fermi level at the same method's conduction edge, counts O from ½O₂ at rest, and has Kumagai and Oba's correction for a charge's images. A level (q/q′) is the Fermi level at which those charges' lowest forms tie. Unless they say otherwise, levels are counted from the same method's conduction edge in the perfect cell, with its atoms at rest, so a positive one is in the band. The valence edge is that cell's highest filled level, and a level under it means that the holes would rather be in the band. Two charges' forms may lie at different places, and what is calculated from both then includes the energy of that move. A site that has no such form, as one that traps nothing, has no value. Two sites that lead to one form count once. Each quantity is over the sites that have it in all the methods shown, if there are at least four, and a method that lacks over a fifth of its sites isn't shown. Any groups are by the metals about the defect's anion, or for a level or a filling about the O that was taken out.", "film's_making": "The film is modelled by 7 cubic, periodic and stoichiometric cells of 156 atoms, with no surface and no hydrogen of their own. A learned potential cooled each from a melt, at 30 K/ps from 1,900 to 700 K, at no pressure. Most compositions were cooled more slowly, but those like this one then tend to crystallise. 1 more of this film's cells was dropped for beginning to crystallise. r²SCAN relaxed the cells to zero pressure, though a cube keeps a shear stress of about 1 GPa, and aged them: it put a vacancy (neutral, and +2) or a proton at each O, or a hydride beside each metal atom, relaxed, undid that and relaxed again, and kept any form that was over 0.04 eV lower with no O–O or metal–metal bond. A wider search can still find lower ones. A sputtered or ALD film isn't made so, and its structure may differ.", "known_errors": {"levels": "At 30 sites of ten such defects in three compositions, r²SCAN's search was repeated with up to twice the starts and other random shakes. Of their 55 forms, 51 kept their energy within 0.05 eV. The other four differed by 0.3 to 0.5 eV (20 to 35% of r²SCAN's mean gap), two each way, so a search can miss a lower form. In cells four times as large, relaxed again in r²SCAN at the lower cutoff and with no new search, 55 formation energies moved by 0.13 eV, and 39 levels by 0.12 (root mean squares; both about 9% of that gap). Those of charged added O, of two holes and of two trapped electrons moved by up to 0.5. At the same structures, 16 r²SCAN levels differed in VASP by 0.04 eV, and 47 formation energies by 0.08 (root mean squares; 3 and 6% of that gap). From each method's conduction edge, 27 two-electron levels of added O, and of N, F or Cl in an O's place, lay on average 0.60 eV higher in r²SCAN than in the RPA with G₀W₀'s edge, and 0.42 higher in HSE06 (20 and 14% of G₀W₀'s gap). DD-PBE0's and HISS's differed from the RPA's by 2 and 4% of it (root mean squares)."}, "lab_check": {"levels": "No energy or level of this defect in an amorphous film was compared with a measurement, so those and their trends with composition are unchecked. We found no sound measured energy of a peroxide of In, Ga or Zn. In crystals, the enthalpies of making Li₂O₂, SrO₂ and BaO₂ from their metals' oxides and O₂ were compared with measured ones, at 298 K and with r²SCAN's harmonic modes. HSE06's were too high by 0.29 eV for each added O (a root mean square; 49% of their size), which misses our bar of 0.2 eV, DD-PBE0's by 49%, HISS's by 41% and r²SCAN's by 27%. HSE06's changes between metals were off by 17% of the measured changes, within our bar of 50%. HSE06's gap of amorphous InGaZnO₄ is 21% under measured ones, and DD-PBE0's and HISS's are 8 to 9% over."}, "density_g/cm³": 5.14, "sites": "7 in 7 cells, each an O that was chosen beside its cell's widest void", "of_which_are_in_a_lower_form_of_their_cell,_to_which_the_defect_led,_and_needn't_be_typical": 1, "of_which_had_their_hops_searched,_and_so_could_settle_lower": 7, "mean_gap_eV": {"r²SCAN": 1.55, "HSE06": 2.77, "DD-PBE0": 3.99, "HISS": 3.68, "HSE06, relaxed": 2.8}, "sites_with_a_form_from_r²SCAN's_search,_by_charge": {"0": 7, "−1": 7, "−2": 7}, "sites_with_both_even_charges,_by_the_stablest_at_the_conduction_edge": {"r²SCAN": {"−2": 7}, "HSE06": {"−2": 7}, "DD-PBE0": {"−2": 7}, "HISS": {"−2": 7}, "HSE06, relaxed": {"−2": 7}}, "the level (0/−2) from the conduction edge, in eV": {"sites": 7, "mean": {"r²SCAN": -0.45, "HSE06": -0.7, "DD-PBE0": -1.21, "HISS": -1.12, "HSE06, relaxed": -0.72}, "standard_deviation": {"r²SCAN": 0.1, "HSE06": 0.12, "DD-PBE0": 0.12, "HISS": 0.13, "HSE06, relaxed": 0.11}, "least": {"r²SCAN": -0.62, "HSE06": -0.94, "DD-PBE0": -1.45, "HISS": -1.36, "HSE06, relaxed": -0.93}, "most": {"r²SCAN": -0.34, "HSE06": -0.59, "DD-PBE0": -1.1, "HISS": -1.0, "HSE06, relaxed": -0.61}}, "the level (0/−1) from the conduction edge, in eV": {"sites": 7, "mean": {"r²SCAN": -0.47, "HSE06": -0.74, "DD-PBE0": -1.24, "HISS": -1.15, "HSE06, relaxed": -0.75}, "standard_deviation": {"r²SCAN": 0.19, "HSE06": 0.23, "DD-PBE0": 0.23, "HISS": 0.23, "HSE06, relaxed": 0.21}, "least": {"r²SCAN": -0.86, "HSE06": -1.21, "DD-PBE0": -1.72, "HISS": -1.64, "HSE06, relaxed": -1.19}, "most": {"r²SCAN": -0.26, "HSE06": -0.48, "DD-PBE0": -0.97, "HISS": -0.91, "HSE06, relaxed": -0.5}}, "the level (−1/−2) from the conduction edge, in eV": {"sites": 7, "mean": {"r²SCAN": -0.44, "HSE06": -0.67, "DD-PBE0": -1.18, "HISS": -1.1, "HSE06, relaxed": -0.69}, "standard_deviation": {"r²SCAN": 0.1, "HSE06": 0.11, "DD-PBE0": 0.11, "HISS": 0.15, "HSE06, relaxed": 0.11}, "least": {"r²SCAN": -0.57, "HSE06": -0.82, "DD-PBE0": -1.29, "HISS": -1.28, "HSE06, relaxed": -0.83}, "most": {"r²SCAN": -0.27, "HSE06": -0.47, "DD-PBE0": -0.98, "HISS": -0.87, "HSE06, relaxed": -0.48}}, "the correlation energy U, which is the second electron's level less the first's, in eV": {"sites": 7, "mean": {"r²SCAN": 0.03, "HSE06": 0.06, "DD-PBE0": 0.06, "HISS": 0.05, "HSE06, relaxed": 0.06}, "standard_deviation": {"r²SCAN": 0.24, "HSE06": 0.27, "DD-PBE0": 0.28, "HISS": 0.3, "HSE06, relaxed": 0.26}, "least": {"r²SCAN": -0.2, "HSE06": -0.27, "DD-PBE0": -0.29, "HISS": -0.29, "HSE06, relaxed": -0.26}, "most": {"r²SCAN": 0.49, "HSE06": 0.55, "DD-PBE0": 0.55, "HISS": 0.56, "HSE06, relaxed": 0.52}}, "the formation energy at charge 0, in eV": {"sites": 7, "mean": {"r²SCAN": 0.13, "HSE06": 0.52, "DD-PBE0": 0.5, "HISS": 0.45, "HSE06, relaxed": 0.5}, "standard_deviation": {"r²SCAN": 0.27, "HSE06": 0.33, "DD-PBE0": 0.33, "HISS": 0.33, "HSE06, relaxed": 0.32}, "least": {"r²SCAN": -0.11, "HSE06": 0.2, "DD-PBE0": 0.18, "HISS": 0.14, "HSE06, relaxed": 0.19}, "most": {"r²SCAN": 0.66, "HSE06": 1.12, "DD-PBE0": 1.09, "HISS": 1.02, "HSE06, relaxed": 1.11}}, "the formation energy at charge −1, in eV": {"sites": 7, "mean": {"r²SCAN": -0.34, "HSE06": -0.22, "DD-PBE0": -0.74, "HISS": -0.7, "HSE06, relaxed": -0.25}, "standard_deviation": {"r²SCAN": 0.33, "HSE06": 0.39, "DD-PBE0": 0.38, "HISS": 0.37, "HSE06, relaxed": 0.39}, "least": {"r²SCAN": -0.55, "HSE06": -0.43, "DD-PBE0": -0.94, "HISS": -0.94, "HSE06, relaxed": -0.44}, "most": {"r²SCAN": 0.4, "HSE06": 0.65, "DD-PBE0": 0.11, "HISS": 0.1, "HSE06, relaxed": 0.61}}, "the formation energy at charge −2, in eV": {"sites": 7, "mean": {"r²SCAN": -0.77, "HSE06": -0.89, "DD-PBE0": -1.92, "HISS": -1.8, "HSE06, relaxed": -0.93}, "standard_deviation": {"r²SCAN": 0.34, "HSE06": 0.37, "DD-PBE0": 0.37, "HISS": 0.37, "HSE06, relaxed": 0.37}, "least": {"r²SCAN": -1.04, "HSE06": -1.15, "DD-PBE0": -2.2, "HISS": -2.2, "HSE06, relaxed": -1.2}, "most": {"r²SCAN": -0.05, "HSE06": -0.1, "DD-PBE0": -1.15, "HISS": -1.1, "HSE06, relaxed": -0.14}}}